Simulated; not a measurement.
{"formula": "Ta3WS8", "space_group": "Imm2", "property": "band gap", "method": {"name": "HSE06, without phonons or spin–orbit coupling", "program": "dft", "known_error": "In our tests HSE06 left no gap in two magnets that are measured to have one of about 1 eV or more."}, "notes": ["The calculation keeps the crystal's symmetry, so it could miss a gap that needs orbitals or charges to order, or atoms to pair.", "Spin–orbit coupling, which is left out, can open a gap in a partly filled 4d or 5d shell.", "An atomic sphere holds only a third to three quarters of a 4d or 5d ion's spin.", "The remaining notes are on the crystal's structure and ground state.", "The magnetic orders were compared without spin–orbit coupling, which is strong on Ta, and can change which is lowest.", "r²SCAN+rVV10 can give a metal moments that are too large, or that the real one lacks, and can choose the wrong order."], "values": {"band_gap_eV": 0.0, "sizes_of_the_largest_moments_within_atomic_spheres_μB": {"Ta": 0.37}}, "structure": {"cell": {"a": 3.291, "b": 24.381, "c": 5.705}, "sites": [["Ta", "2a", 0, 0, 0], ["Ta", "4d", 0, 0.2499, 0.0033], ["W", "2b", 0, 0.5, 0.008], ["S", "4d", 0, 0.0622, 0.3424], ["S", "4d", 0, 0.1858, 0.6714], ["S", "4d", 0, 0.3143, 0.6717], ["S", "4d", 0, 0.4365, 0.3342]], "relaxed_in": "r²SCAN+rVV10", "starting_structure": "a calculated one from the Materials Project"}, "ground_state": {"method": "r²SCAN+rVV10", "program": "dft", "energy_above_hull_meV_per_atom": 7, "band_gap_eV": 0.0, "band_gap_with_spin_orbit_eV": 0.0, "magnetic_order": "antiferromagnetic"}, "notes_on_the_results": {"notes": ["The remaining notes are on the crystal's structure and ground state.", "Spin–orbit coupling takes the ground state's density of states at the Fermi level from 0.21 to 0.26 per eV per atom."]}, "run_times": {"this_property": ["HSE06 single point with band energies, 2 runs (24 atoms, 45 k-points, bands at 9 k-points, spin-polarised): 2.2 to 2.3 min each on 32 vCPUs (AMD EPYC).", "PBEsol+U single point, 5 runs (24 atoms, 10 k-points, spin-polarised): 17 to 29 s each on 4 vCPUs (Intel Xeon), summing to 2.0 min.", "PBEsol+U search for the lowest filling of the orbitals (24 atoms, 10 k-points, spin-polarised, light settings): 35 s on 4 vCPUs (Intel Xeon).", "Together these used 2.6 vCPU-hours."]}}